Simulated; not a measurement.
{"formula": "Ba2MgGe2O7", "space_group": "P-42_1m", "property": "point defect", "of": {"defect": "Ge vacancy"}, "method": {"name": "r²SCAN supercell at one k-point, searched from several starting structures in PBEsol, corrected for its size, and set against HSE06's band edges", "program": "VASP 6.6.1, with our DFT code for the band edges and the permittivity, and pydefect 0.10.1 for the correction"}, "notes": ["Charges from +4 to −4 were calculated, in a supercell of 48 atoms whose images lie 10.1 Å apart. There, at one mean-value k-point, away from Γ, VASP relaxed 72 defect structures with PBEsol, and then, with r²SCAN, the best at each charge that the defect held. A relaxation stops, often at its first step in the second functional, once it is predicted to gain under 4 meV more in the first or 8 meV in the second, and that gain is counted. One that runs out of steps may have up to 50 meV left. The size correction (after Kumagai and Oba) uses a static permittivity of 7.7 to 8.9 by axis.", "Only the nearest neighbours are listed, so longer bonds may be left out.", "The remaining notes are on the crystal's structure and ground state.", "The gap in r²SCAN is typically 20 to 30% too narrow, by our tests."], "caution": "Some of these results are doubtful; see the notes after them.", "structure": {"cell": {"a": 8.388, "c": 5.562}, "sites": [["Ba", "4e", 0.1651, 0.6651, 0.4911], ["Mg", "2a", 0, 0, 0], ["Ge", "4e", 0.3589, 0.8589, 0.0421], ["O", "2c", 0, 0.5, 0.8394], ["O", "4e", 0.3612, 0.8612, 0.7315], ["O", "8f", 0.0792, 0.1829, 0.8142]], "relaxed_in": "r²SCAN", "starting_structure": "a calculated one from the Materials Project"}, "values": {"stable_charges": null, "transition_levels": null, "formation_energy_with_fermi_level_at_valence_band_top_eV": null, "formation_energy_with_fermi_level_in_mid_gap_eV": null}, "ground_state": {"method": "r²SCAN", "program": "our DFT code", "energy_above_hull_meV_per_atom": 0, "magnetic_order": "none"}, "notes_on_the_results": {"notes": ["The band edges are HSE06's, by our DFT code, 5.5 eV apart. Aligned by the mean electrostatic potential, HSE06's valence-band top lies 0.80 eV below r²SCAN's, and its conduction-band bottom 0.33 eV above r²SCAN's, whose gap is 4.39 eV with the supercell's settings. Unless it is said below, a deep level stays put while those edges move, so its depth changes by that edge's shift.", "The defect's levels aren't settled, since at a charge of −3 a run didn't finish or didn't settle, and at a charge of −2 the whole cell rearranged. Started from the same rearrangement, the perfect supercell gains nothing that matters in PBEsol, so the rearrangement is the defect's own, and reaches too far for this cell.", "The study goes on without counting those runs of the defect, so none of the numbers below is settled. As the Fermi level rises through the gap, the defect's charge goes from +3 to +2, then +1, then 0, then −1, then −2, then −3, then −4. (+3/+2) lies 0.39 eV above the valence-band top and 5.13 eV below the conduction-band bottom. (+2/+1) lies 1.26 eV above the valence-band top and 4.26 eV below the conduction-band bottom. (+1/0) lies 2.19 eV above the valence-band top and 3.33 eV below the conduction-band bottom. (0/−1) lies 2.87 eV above the valence-band top and 2.65 eV below the conduction-band bottom. (−1/−2) lies 3.79 eV above the valence-band top and 1.73 eV below the conduction-band bottom. (−2/−3) isn't settled: it comes out 3.91 eV above the valence-band top and 1.60 eV below the conduction-band bottom, but would move towards the trapped hole's level by as much as that one is too deep. The crossing (−2/−4) doesn't depend on that, and lies 4.34 eV above the valence-band top. (−3/−4) lies 4.76 eV above the valence-band top and 0.76 eV below the conduction-band bottom: its hole traps itself on a single O (one with 2 Ba and 1 Mg neighbours). That comes from the closed shell's own orbital, counted from the band edge, which avoids the self-interaction that spreads such a carrier. This level moves with that edge, so HSE06's shift is no part of its depth.", "At a charge of −4, its 4 nearest O (at first 1.73 to 1.80 Å away) move by up to 0.7 Å outwards. At a charge of −2, one O atom nearby moves 1.4 Å, and then has 1 O at 1.50 Å, while one other O atom moves 1.0 Å away from the site. At a charge of −1, with one unpaired electron and 93% of the atoms' spin on two O, one O atom nearby moves 2.4 Å, into the empty site, and then has 1 O at 1.37 Å, while one other O atom moves 1.3 Å away from the site. At a charge of 0, one O atom nearby moves 2.2 Å, into the empty site, and then has 2 O at 1.48 Å. At a charge of +1, with one unpaired electron and 91% of the atoms' spin on three O, one O atom nearby moves 2.0 Å, into the empty site, and then has 2 O at 1.38 Å. At a charge of −3 the defect has the trapped hole. 90% of its orbital is on one O. The O's bond to Mg, of 1.86 Å, lengthens by 0.07 Å, and its 2 bonds to Ba, of 2.46 to 2.48 Å, lengthen by 0.24 Å.", "Formation energy, not settled: 4.82 eV with the Fermi level in mid-gap (0.99 eV at the valence-band top and −1.91 eV at the conduction-band bottom), under the conditions of growth that favour the defect most, with a chemical potential, counted from the element at 0 K, of −4.05 eV for Ge, in equilibrium with O₂ gas at 1000 K and 1 bar, solid Ba₂GeO₄ from the Materials Project and solid MgO from the Materials Project. Under the conditions that favour it least, it costs 4.05 eV more. Where the energy is below zero, the defect would form until it had moved the Fermi level.", "At a charge of −1 the defect can capture a hole from the valence-band top, which frees 2.87 eV. Its luminescence isn't settled, since its levels aren't, so these numbers are only for information. The atoms then move, by 12.3 amu^½ Å in mass-weighted distance, and give 2.07 eV to phonons, so the emission peaks at 0.80 eV. Of that relaxation, 0.37 eV is the correction for the cell's size, mostly for the ions' polarisation beyond it. The motion and its forces are only those within the cell. By the forces that set off that motion, the phonons' mean energy is 19 meV, and so the Huang–Rhys factor is 110. That makes the band 0.46 eV wide at half its height in the cold, and 0.79 eV at 300 K. The two states' parabolas cross 0.08 eV up, which is the classical barrier to capture without light. Any error in HSE06's gap passes into these energies.", "At a charge of 0, −1 and −2 at least one starting structure didn't settle, or rearranged the whole cell, and is left out. At a charge of −2 or above, the vacancy's holes can bond the anions around it in many ways. So further starting structures brought those anions together, or moved one towards the empty site. The most promising new structures, if any, were also relaxed in r²SCAN, and count where it finds them clearly lower. A still lower one isn't ruled out.", "These further numbers aren't settled. Another state at a charge of −2 isn't counted, since the whole cell rearranged. If it is counted, then by r²SCAN's own states, at +4, +3, +2, +1, 0, −1, −2 and −4, without the trapped one, (−1/−2) lies 1.93 eV below the conduction-band bottom, and (−2/−4) lies 1.08 eV below the conduction-band bottom."], "on_the_method": {"known_error": "This sort of defect wasn't checked systematically, but donors' levels deeper than 0.1 eV were 0.4 eV from measured ones on average, and anion vacancies' 0.6 eV; formation energies were 0.5 eV off for Schottky and Frenkel pairs, nearly all in halides, and a like calculation of neutral oxygen vacancies was 0.8 eV off."}}, "run_times": {"this_property": ["Our DFT code, r²SCAN single point (24 atoms, 24 k-points): 16 s on 4 vCPUs (AMD EPYC).", "Our DFT code, HSE06 single point with band energies (24 atoms, 16 k-points, bands at 1 k-point): 65 s on 16 vCPUs (AMD EPYC).", "Our DFT code, r²SCAN single point with band energies (24 atoms, 54 k-points, bands at 4 k-points): 25 s on 4 vCPUs (AMD EPYC).", "Our DFT code, r²SCAN DFPT Γ-point phonons, permittivity and Born charges with their ground state (24 atoms, 24 k-points, further k-points of its own for the field's response): 76 s on 16 vCPUs (AMD EPYC).", "pydefect, finite-size charge corrections, 77 runs: 1 to 3 s each on 4 vCPUs, summing to 2.9 min.", "Its runs, timed or not, include those on the perfect crystal, and any on an element, but not those behind its hull of competing phases."]}}